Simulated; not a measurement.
{"title": "HCl splitting its H–Cl bond, from starts over HfF₂ and O, on fluorinated monoclinic HfO₂(001), with 7.6 bridging F per nm²", "sort": "a cation's further halogenation", "process": "chemical etching, by neutral molecules or atoms in a vacuum, with no ions, light or solvent", "equation": "*HfF₂ + HCl(g) → *HfF₂–Cl + H (on 1 O)", "notation": "A star marks an atom that is bound to the rest of the solid, a dot a dangling bond, and (g) one molecule or atom in the gas. A cation is written with every halogen that touches it, shared ones included, and without its other anions, so that isn't its valence.", "surface": "fluorinated monoclinic HfO₂(001), with 7.6 bridging F per nm².", "molecules": ["HCl, hydrogen chloride"], "series": [{"series": "A molecule parts over two of the surface's atoms (the proton's relay: none; the surface: fluorinated monoclinic HfO₂(001), with 7.6 bridging F per nm²; the site: 1; the cation's halogens: F₂; the atoms to which its halves are drawn: Hf and O)", "what_changes": "the etchant", "here": "HCl"}, {"series": "A molecule parts over two of the surface's atoms (the etchant: HCl; the proton's relay: none; the cation's halogens: F₂; the atoms to which its halves are drawn: a cation and O)", "what_changes": "the surface and its site", "here": "fluorinated monoclinic HfO₂(001), with 7.6 bridging F per nm²; site 1, Hf and O"}], "method": {"slab": "The slab was cut from the bulk crystal, with 4 trilayers, of which the lowest is held. Water was split on it, at places that were sought with the learned potential PET-MAD and ranked in r²SCAN+rVV10, and each OH was then replaced by F. Its back has the same ending, which is held too. For this record DFT relaxed all but the 28 held atoms of the slab's 104 (Hf₃₂O₅₆F₁₆), in a periodic cell of 10.18 by 10.37 Å at 90° (1.06 nm²) that is 27.5 Å high.", "dft": "Plane-wave PAW DFT, with a cutoff of 570 eV (around which the plane waves fade out), the Γ point alone, Gaussian smearing of 0.01 eV and a dipole correction. Each gas is one molecule in a box, at the same cutoff. Structures were converged on r²SCAN+rVV10's own forces, to 0.03 eV/Å unless a doubt says otherwise, by our optimiser, in which a learned potential only chooses the next point. Each energy is then a single point with a search for lower electronic states, magnetic ones included. The values in HSE06-D3(BJ), rev-vdW-DF2, RPBE and ωB97M-V are such single points on r²SCAN+rVV10's structures, and not those methods' own minima or saddles. RPBE has no dispersion term, so can put a state that dispersion binds, as it does a large adsorbed molecule, far too high.", "search": "Paths were searched with the potential PET-MAD (PET-MAD-S 1.6, learned from r²SCAN without spin), with D3(BJ) added. From 6 choices of reacting atoms it relaxed 80 poses with the bonds half made, tried to climb from 5 of them to saddles, and drove the bonds from 10 other starts, and found 7 paths, repeats included. The choices were of these sorts: over two bonded atoms; over two atoms that aren't bonded. One of the lowest paths was then tried in DFT. A lower path, or another reaction altogether, may exist. Any barrier between the gas and the path's start wasn't searched for in DFT. Beside those counts, a second search from 25 new starts, with another learned potential, offered DFT two further paths.", "zero_point_terms": "They are harmonic, from the vibrations of 10 atoms at and around the reacting bonds, with all the others held."}, "known_errors": ["This sort of step hasn't been checked against measurements. Where 17 saddles from the same search were set against experiments, mostly for small molecules on silicon and metals, r²SCAN+rVV10's energy from the gas was off by 0.38 eV on average (70% of their mean size), and too low in 16.", "In a random 44 steps with a whole barrier, a harder search from another seed moved that by a mean 0.04 eV (3%), and lowered no highest saddle by over 0.05 eV, but in two it found only a barrier 0.3 or 0.5 eV (5 or 48%) higher. Of eight with a partial or stray path, it lowered one by 1.05 eV (75% of those barriers' mean). Of 11 with no barrier, it gave a saddle in one. ", "Energies are electronic ones, extrapolated to no smearing, with no zero-point, thermal or entropy terms and no spin–orbit coupling. They hold for this slab and coverage, and the slab's size wasn't varied for this case."], "doubts": ["Some of these results are doubtful; see the notes after them."], "reacting_bonds": {"mechanism_searched": "The molecule's Cl goes to Hf. Its H is drawn towards O, but may end elsewhere.", "site_and_mechanism": "over two bonded atoms", "bonds_to_form": ["Hf89–Cl105"], "bonds_to_break": ["Cl105–H106"], "pairs_that_the_search_drew_together": ["O99–H106"], "bonds_free_to_break_or_stay": ["Hf89–O99"]}, "outcome": "No barrier was found along this path. DFT followed it downhill to the reacted state. It starts 0.19 eV below the reactants apart, with the gas's nearest atom 2.6 Å from one of the surface's.", "values": [{"quantity": "barrier from the path's start to its end", "definition": "No saddle was found, in r²SCAN+rVV10. The other methods didn't test that.", "eV": {"r²SCAN+rVV10": 0.0}}, {"quantity": "reaction energy", "definition": "The energy of the path's end less that of the reactants apart. It's negative where the step releases energy. The product is the minimum in which this path ends, and may not be the lowest.", "eV": {"r²SCAN+rVV10": -1.43, "HSE06-D3(BJ)": -1.44, "rev-vdW-DF2": -1.18, "RPBE": -0.61, "ωB97M-V": -1.47}, "agreement": "The slab's 4 methods with dispersion agree on the sign, and span 0.29 eV, or 20% of r²SCAN+rVV10's value. RPBE, without dispersion, has the same sign as r²SCAN+rVV10.", "zero_point_term_to_add_eV": {"r²SCAN+rVV10": 0.14}}], "notes": ["A separate search over sites and conformers found no product of this equation alone that lies more than 0.05 eV below this path's."], "states": {"about": "All of these are r²SCAN+rVV10's, unless a key names another method. An atom's number is its place in the cell, and a bonded neighbour is any atom within about 1.3 times the sum of the covalent radii, which at a saddle can be a mere contact. Energies count from the surface before the step, with any arriving gas far away. Stiff vibrations are the harmonic ones above 1300 cm⁻¹, of the atoms around the reacting bonds alone. A slab's gap and edges are those of the whole thin slab at its k-points, surface states and underside included, so they aren't the material's own. Where a molecule has no bound empty level, its LUMO is a state of its box. The dipole is the whole cell's, and is positive where its positive end is on top.", "in_order": [{"state": "the surface before the step", "is": "a minimum", "lengths_Å": {"Hf89–O99": 1.92}, "bonded_neighbours_Å": {"Hf89": "O99 1.92, O81 2.03, O77 2.10, O75 2.16, F103 2.09, F94 2.12", "O99": "Hf89 1.92, Hf88 1.96"}, "bader_charges_e": {"Hf89": 2.72, "O99": -1.22}, "gap_eV": {"r²SCAN+rVV10": 4.79, "HSE06-D3(BJ)": 5.96}, "band_edges_from_the_vacuum_eV": {"r²SCAN+rVV10": {"highest_filled": -8.08, "lowest_empty": -3.28}, "HSE06-D3(BJ)": {"highest_filled": -8.86, "lowest_empty": -2.9}}, "dipole_e_Å": 0.01, "angles_deg": {"Hf89–O99–Hf88": 114}}, {"state": "the arriving gas", "is": "a molecule of HCl", "lengths_Å": {"Cl105–H106": 1.28}, "stiff_vibrations_per_cm": [2973], "bonded_neighbours_Å": {"Cl105": "H106 1.28", "H106": "Cl105 1.28"}, "bader_charges_e": {"Cl105": -0.29, "H106": 0.29}, "homo_lumo_gap_eV": {"r²SCAN+rVV10": 7.77, "HSE06-D3(BJ)": 8.29}}, {"state": "the path's start", "is": "no minimum, but the point from which DFT's free relaxation began, as the potential's search placed it", "energy_eV": -0.19, "lengths_Å": {"Hf89–Cl105": 4.26, "Cl105–H106": 1.28, "O99–H106": 2.64, "Hf89–O99": 1.93}}, {"state": "the path's end", "is": "a minimum", "energy_eV": -1.43, "lengths_Å": {"Hf89–Cl105": 2.43, "Cl105–H106": 2.41, "O99–H106": 0.97, "Hf89–O99": 2.12}, "stiff_vibrations_per_cm": [3708], "bonded_neighbours_Å": {"Hf89": "O81 2.03, O99 2.12, O77 2.20, O75 2.30, F94 2.08, F103 2.10, Cl105 2.43", "O99": "H106 0.97, Hf88 2.08, Hf89 2.12", "Cl105": "Hf89 2.43", "H106": "O99 0.97"}, "bader_charges_e": {"Hf89": 2.75, "O99": -1.28, "Cl105": -0.67, "H106": 0.63, "sum over the atoms from the gas": -0.04}, "gap_eV": {"r²SCAN+rVV10": 4.31, "HSE06-D3(BJ)": 5.32}, "dipole_e_Å": -0.12}]}, "structures": {"about": "Positions in Å of the reacting groups and the atoms that hold them, with the vacuum along +z. The minima and saddles are r²SCAN+rVV10's. The slab is periodic in its plane, so two bonded atoms may be printed a cell apart.", "the path's start": "O75 2.71 1.28 13.66; O77 3.17 -1.25 13.94; O81 5.07 1.66 14.67; Hf88 1.67 2.78 15.03; Hf89 3.72 0.27 15.28; F94 5.38 -0.96 15.76; O99 2.49 1.44 16.21; F103 2.73 -1.19 16.40; Cl105 3.92 0.77 19.51; H106 2.98 1.26 18.80", "the path's end": "O75 2.68 1.31 13.75; O77 3.21 -1.23 13.98; O81 5.05 1.63 14.62; Hf88 1.60 2.84 14.89; Hf89 3.80 0.28 15.47; F94 5.37 -1.08 15.66; O99 2.16 1.37 16.25; F103 2.68 -1.22 16.43; Cl105 4.66 0.97 17.64; H106 2.39 1.60 17.16"}, "notes_on_the_results": {"doubts": ["A form in which half of the F have changed places with O is lower by about 0.01 eV for each F."]}, "run_times": ["search for the step's paths with the learned potential PET-MAD and D3(BJ) (106 atoms): 1,681 s on 16 vCPUs (AMD EPYC).", "starts for a second search with the learned potential PET-MAD and D3(BJ) (106 atoms): 279 s on 8 vCPUs (AMD EPYC).", "searches for saddles and their ends with a learned potential, and not DFT (106 atoms): 35 s on one shared H100.", "single points on a second search's paths with the learned potential PET-MAD and D3(BJ) (106 atoms): 98 s on 4 vCPUs (AMD EPYC).", "r²SCAN+rVV10 relaxation, with the learned potential PET-MAD choosing the steps, 4 runs (104 to 106 atoms): 48 to 242 s each on 16 vCPUs (AMD EPYC, Intel Xeon).", "r²SCAN+rVV10 single point, with a search for lower electronic states, 6 runs (104 to 106 atoms): 104 to 192 s each on 16 vCPUs (AMD EPYC, Intel Xeon).", "r²SCAN+rVV10 relaxation of a molecule in the DFT code, with the learned potential PET-MAD choosing the steps (2 atoms): 14 s on 8 vCPUs (AMD EPYC).", "r²SCAN+rVV10 single point of a molecule in the DFT code, with a search for lower electronic states (2 atoms): 14 s on 8 vCPUs (AMD EPYC).", "r²SCAN+rVV10 search for saddles and their ends in the DFT code, with the learned potential PET-MAD choosing the steps (106 atoms): 261 s on 16 vCPUs (Intel Xeon).", "search for the lowest product with the learned potential PET-MAD and D3(BJ) (106 atoms): 453 s on 16 vCPUs (AMD EPYC).", "rev-vdW-DF2 single point of a molecule in the DFT code, with a search for lower electronic states (2 atoms): 11 s on 8 vCPUs (AMD EPYC).", "RPBE single point of a molecule in the DFT code, with a search for lower electronic states (2 atoms): 6 s on 8 vCPUs (AMD EPYC).", "HSE06-D3(BJ) single point of a molecule in the DFT code, with a search for lower electronic states (2 atoms): 11 s on 8 vCPUs (AMD EPYC).", "ωB97M-V single point of a molecule in the DFT code, with a search for lower electronic states (2 atoms): 27 s on 8 vCPUs (AMD EPYC).", "rev-vdW-DF2 single point, with a search for lower electronic states, 2 runs (104 to 106 atoms): 61 to 83 s each on 16 vCPUs (AMD EPYC).", "RPBE single point, with a search for lower electronic states, 2 runs (104 to 106 atoms): 49 to 67 s each on 16 vCPUs (AMD EPYC).", "HSE06-D3(BJ) single point, with a search for lower electronic states (104 atoms): 26 s on one H200.", "ωB97M-V single point, with a search for lower electronic states (104 atoms): 38 s on one H200.", "HSE06-D3(BJ) single point, with a search for lower electronic states (106 atoms): 21 s on one H100.", "ωB97M-V single point, with a search for lower electronic states (106 atoms): 45 s on one H100.", "r²SCAN+rVV10 force constants by finite differences in the DFT code, 2 runs (104 to 106 atoms): 586 to 738 s each on 16 vCPUs (AMD EPYC).", "r²SCAN+rVV10 force constants by finite differences in the DFT code (2 atoms): 23 s on 8 vCPUs (AMD EPYC)."]}